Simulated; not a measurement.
{"material": "amorphous Zr₀.₇Al₀.₃O₁.₃₅N₀.₃₄ on GaN", "family": "amorphous insulators on GaN and silicon carbide", "design": {"channel": "GaN", "host": "Zr", "guest": "Al", "share": 0.3, "nitrogen": 0.2}, "what": "one periodic stack of amorphous Zr₀.₇Al₀.₃O₁.₃₅N₀.₃₄ and GaN(0001), with two interfaces", "formula": "Al13Ga120Zr30H18N137O63", "method": "Quenched from the melt with the learned potential PET-MAD, and partly relaxed in r²SCAN with the channel's inner planes held. The barriers use this stack's line-up, HSE06 edges for the channel, and dielectric-dependent PBE0 edges for the vibrating glass. The channel is two mirrored halves, whose backs are capped with hydrogen and face each other across a gap.", "check_against_measurements": {"summary": "Barriers for holes were compared with 18 photoemission values from three groups, mostly of simple oxides on GaN. A change of insulator within one group's values was 0.63 eV off, against 1.03 eV for predicting no change, but among the metal oxides alone it was hardly better than predicting no change. Barriers for electrons failed the same check (1.6 eV off, no better than no change), and oxynitrides, the interface's own dipole and the other properties are unchecked.", "properties": {"barrier for holes": {"bar": "missed, with an error in a change of 0.63 eV, where 0.5 was allowed and predicting no change gives 1.03", "least_change_taken_as_resolved": "0.65 eV"}}, "failed": {"barrier for electrons": "an error in a change of 1.63 eV, against a bar of 0.50 and 1.60 for predicting no change"}}, "known_limit": "Against 12 measured cases on GaN and SiC, ten of this method's conduction edges were within about 0.8 eV, as often high as low. MgO's was about 3 eV too low, and that of an oxide of Al and Ti 1.5 eV too high. So a change in the barrier for electrons between insulators was no better than predicting none.", "caveats": ["By our own rule, a cell is partly crystallised if its cations' strongest Bragg peak is over half a perfect crystal's. Glassy ones have 0.15 to 0.4 of it, and some lie between.", "The hybrid's gaps of these glasses can miss those of real films by about 2 eV either way. Silica's is 9.9 eV against a measured 8.9 (Afanas'ev and Stesmans, 2000), and MgO's barriers on GaN are 2.3 eV for holes and 0.1 for electrons, against a measured 1.2 and 2.8 (Supardan and colleagues, 2019)."], "against_photoemission": "This very pair wasn't compared. In the check's ZrO₂ on GaN, the insulator's conduction edge over the channel's valence edge is 0.32 eV below one group's measured value, and the barrier for holes is 0.75 eV above one group's measured value. Nitrogen moves the valence edge, and this design may miss by another amount.", "quench_ps": 13.8, "partly_crystallised": false, "strongest_bragg_peak_of_the_cations": 0.206, "barriers_ev": {"electrons": 0.945, "holes": 0.389}, "r2scan_gap_at_one_k_point_ev": 1.383, "largest_force_left_ev_angstrom": 0.102, "structure_from_learned_potential": {"lattice_angstrom": [[9.567, 5.524, 0.0], [-9.567, 5.524, 0.0], [0.0, 0.0, 44.835]], "sites_fractional": [["Ga", 0.0003, 0.4987, 0.6278], ["Ga", 0.1672, 0.8323, 0.6244], ["Ga", 0.0068, 0.0029, 0.6249], ["Ga", 0.1696, 0.3337, 0.6258], ["Ga", 0.334, 0.6603, 0.6256], ["Ga", 0.3332, 0.1658, 0.6242], ["Ga", 0.5029, 0.4993, 0.6252], ["Ga", 0.6687, 0.8318, 0.6246], ["Ga", 0.4999, 0.9981, 0.6255], ["Ga", 0.666, 0.3319, 0.6248], ["Ga", 0.8338, 0.6662, 0.626], ["Ga", 0.834, 0.1674, 0.6258], ["N", 0.1686, 0.6647, 0.6122], ["N", 0.3347, 0.999, 0.6114], ["N", 0.1689, 0.1683, 0.6104], ["N", 0.3359, 0.4974, 0.6107], ["N", 0.5003, 0.8316, 0.6119], ["N", 0.5001, 0.3323, 0.6108], ["N", 0.6675, 0.6659, 0.6111], ["N", 0.8362, 0.9996, 0.6117], ["N", 0.6655, 0.1642, 0.6111], ["N", 0.834, 0.4982, 0.6118], ["N", 0.0011, 0.8339, 0.6111], ["N", 0.002, 0.334, 0.6124], ["Ga", 0.1666, 0.6657, 0.5682], ["Ga", 0.3337, 0.9999, 0.5676], ["Ga", 0.1669, 0.1674, 0.5673], ["Ga", 0.3337, 0.4996, 0.5676], ["Ga", 0.4999, 0.8331, 0.568], ["Ga", 0.5001, 0.3336, 0.5675], ["Ga", 0.6668, 0.6663, 0.5677], ["Ga", 0.8338, 0.0002, 0.568], ["Ga", 0.6663, 0.1665, 0.5678], ["Ga", 0.8339, 0.4999, 0.5682], ["Ga", 0.9999, 0.8337, 0.5677], ["Ga", 0.0003, 0.3337, 0.5684], ["N", 0.0, 0.5, 0.5536], ["N", 0.1667, 0.8333, 0.5536], ["N", 0.0, 0.0, 0.5536], ["N", 0.1667, 0.3333, 0.5536], ["N", 0.3333, 0.6667, 0.5536], ["N", 0.3333, 0.1667, 0.5536], ["N", 0.5, 0.5, 0.5536], ["N", 0.6667, 0.8333, 0.5536], ["N", 0.5, 0.0, 0.5536], ["N", 0.6667, 0.3333, 0.5536], ["N", 0.8333, 0.6667, 0.5536], ["N", 0.8333, 0.1667, 0.5536], ["Ga", 0.0, 0.5, 0.5099], ["Ga", 0.1667, 0.8333, 0.5099], ["Ga", 0.0, 0.0, 0.5099], ["Ga", 0.1667, 0.3333, 0.5099], ["Ga", 0.3333, 0.6667, 0.5099], ["Ga", 0.3333, 0.1667, 0.5099], ["Ga", 0.5, 0.5, 0.5099], ["Ga", 0.6667, 0.8333, 0.5099], ["Ga", 0.5, 0.0, 0.5099], ["Ga", 0.6667, 0.3333, 0.5099], ["Ga", 0.8333, 0.6667, 0.5099], ["Ga", 0.8333, 0.1667, 0.5099], ["N", 0.1667, 0.6667, 0.4957], ["N", 0.3333, 1.0, 0.4957], ["N", 0.1667, 0.1667, 0.4957], ["N", 0.3333, 0.5, 0.4957], ["N", 0.5, 0.8333, 0.4957], ["N", 0.5, 0.3333, 0.4957], ["N", 0.6667, 0.6667, 0.4957], ["N", 0.8333, 1.0, 0.4957], ["N", 0.6667, 0.1667, 0.4957], ["N", 0.8333, 0.5, 0.4957], ["N", 0.0, 0.8333, 0.4957], ["N", 1.0, 0.3333, 0.4957], ["Ga", 0.1667, 0.6667, 0.452], ["Ga", 0.3333, 1.0, 0.452], ["Ga", 0.1667, 0.1667, 0.452], ["Ga", 0.3333, 0.5, 0.452], ["Ga", 0.5, 0.8333, 0.452], ["Ga", 0.5, 0.3333, 0.452], ["Ga", 0.6667, 0.6667, 0.452], ["Ga", 0.8333, 1.0, 0.452], ["Ga", 0.6667, 0.1667, 0.452], ["Ga", 0.8333, 0.5, 0.452], ["Ga", 0.0, 0.8333, 0.452], ["Ga", 1.0, 0.3333, 0.452], ["N", 0.0, 0.5, 0.4377], ["N", 0.1667, 0.8333, 0.4377], ["N", 0.0, 0.0, 0.4377], ["N", 0.1667, 0.3333, 0.4377], ["N", 0.3333, 0.6667, 0.4377], ["N", 0.3333, 0.1667, 0.4377], ["N", 0.5, 0.5, 0.4377], ["N", 0.6667, 0.8333, 0.4377], ["N", 0.5, 0.0, 0.4377], ["N", 0.6667, 0.3333, 0.4377], ["N", 0.8333, 0.6667, 0.4377], ["N", 0.8333, 0.1667, 0.4377], ["Ga", 0.0, 0.5, 0.3941], ["Ga", 0.1667, 0.8333, 0.3941], ["Ga", 0.0, 0.0, 0.3941], ["Ga", 0.1667, 0.3333, 0.3941], ["Ga", 0.3333, 0.6667, 0.3941], ["Ga", 0.3333, 0.1667, 0.3941], ["Ga", 0.5, 0.5, 0.3941], ["Ga", 0.6667, 0.8333, 0.3941], ["Ga", 0.5, 0.0, 0.3941], ["Ga", 0.6667, 0.3333, 0.3941], ["Ga", 0.8333, 0.6667, 0.3941], ["Ga", 0.8333, 0.1667, 0.3941], ["N", 0.1667, 0.6667, 0.3798], ["N", 0.3333, 1.0, 0.3798], ["N", 0.1667, 0.1667, 0.3798], ["N", 0.3333, 0.5, 0.3798], ["N", 0.5, 0.8333, 0.3798], ["N", 0.5, 0.3333, 0.3798], ["N", 0.6667, 0.6667, 0.3798], ["N", 0.8333, 1.0, 0.3798], ["N", 0.6667, 0.1667, 0.3798], ["N", 0.8333, 0.5, 0.3798], ["N", 0.0, 0.8333, 0.3798], ["N", 1.0, 0.3333, 0.3798], ["H", 0.3333, 1.0, 0.3571], ["H", 0.1667, 0.1667, 0.3571], ["H", 0.3333, 0.5, 0.3571], ["H", 0.5, 0.8333, 0.3571], ["H", 0.6667, 0.6667, 0.3571], ["H", 0.6667, 0.1667, 0.3571], ["H", 0.8333, 0.5, 0.3571], ["H", 0.0, 0.8333, 0.3571], ["H", 1.0, 0.3333, 0.3571], ["Ga", 0.9995, 0.5013, 0.0009], ["Ga", 0.1692, 0.8338, 0.001], ["Ga", 0.9983, 0.9997, 0.9989], ["Ga", 0.1643, 0.3379, 0.0003], ["Ga", 0.335, 0.6698, 0.9999], ["Ga", 0.3368, 0.1726, 0.9992], ["Ga", 0.5025, 0.5033, 0.0022], ["Ga", 0.6647, 0.8387, 0.9997], ["Ga", 0.5035, 0.0039, 0.9967], ["Ga", 0.6692, 0.3357, 0.001], ["Ga", 0.8351, 0.6699, 0.0009], ["Ga", 0.8336, 0.169, 0.9987], ["N", 0.1669, 0.6675, 0.015], ["N", 0.3353, 0.0039, 0.013], ["N", 0.1658, 0.1682, 0.0126], ["N", 0.3333, 0.5006, 0.0145], ["N", 0.4992, 0.8376, 0.0146], ["N", 0.5018, 0.3359, 0.015], ["N", 0.6696, 0.673, 0.0141], ["N", 0.8346, 0.0007, 0.0138], ["N", 0.666, 0.1684, 0.0143], ["N", 0.834, 0.5036, 0.0151], ["N", 0.0028, 0.8368, 0.0138], ["N", 0.9991, 0.3354, 0.0151], ["Ga", 0.1667, 0.6664, 0.0581], ["Ga", 0.3347, 0.0006, 0.0571], ["Ga", 0.1666, 0.1667, 0.0572], ["Ga", 0.3327, 0.5, 0.058], ["Ga", 0.4998, 0.8344, 0.0576], ["Ga", 0.5001, 0.3332, 0.0582], ["Ga", 0.6674, 0.6682, 0.058], ["Ga", 0.8333, 0.0004, 0.0575], ["Ga", 0.6661, 0.1663, 0.0575], ["Ga", 0.8336, 0.5002, 0.0583], ["Ga", 0.0007, 0.8344, 0.0578], ["Ga", 0.9994, 0.333, 0.0581], ["N", 0.0, 0.5, 0.0722], ["N", 0.1667, 0.8333, 0.0722], ["N", 0.0, 0.0, 0.0722], ["N", 0.1667, 0.3333, 0.0722], ["N", 0.3333, 0.6667, 0.0722], ["N", 0.3333, 0.1667, 0.0722], ["N", 0.5, 0.5, 0.0722], ["N", 0.6667, 0.8333, 0.0722], ["N", 0.5, 0.0, 0.0722], ["N", 0.6667, 0.3333, 0.0722], ["N", 0.8333, 0.6667, 0.0722], ["N", 0.8333, 0.1667, 0.0722], ["Ga", 0.0, 0.5, 0.1159], ["Ga", 0.1667, 0.8333, 0.1159], ["Ga", 0.0, 0.0, 0.1159], ["Ga", 0.1667, 0.3333, 0.1159], ["Ga", 0.3333, 0.6667, 0.1159], ["Ga", 0.3333, 0.1667, 0.1159], ["Ga", 0.5, 0.5, 0.1159], ["Ga", 0.6667, 0.8333, 0.1159], ["Ga", 0.5, 0.0, 0.1159], ["Ga", 0.6667, 0.3333, 0.1159], ["Ga", 0.8333, 0.6667, 0.1159], ["Ga", 0.8333, 0.1667, 0.1159], ["N", 0.1667, 0.6667, 0.1301], ["N", 0.3333, 1.0, 0.1301], ["N", 0.1667, 0.1667, 0.1301], ["N", 0.3333, 0.5, 0.1301], ["N", 0.5, 0.8333, 0.1301], ["N", 0.5, 0.3333, 0.1301], ["N", 0.6667, 0.6667, 0.1301], ["N", 0.8333, 1.0, 0.1301], ["N", 0.6667, 0.1667, 0.1301], ["N", 0.8333, 0.5, 0.1301], ["N", 0.0, 0.8333, 0.1301], ["N", 1.0, 0.3333, 0.1301], ["Ga", 0.1667, 0.6667, 0.1738], ["Ga", 0.3333, 1.0, 0.1738], ["Ga", 0.1667, 0.1667, 0.1738], ["Ga", 0.3333, 0.5, 0.1738], ["Ga", 0.5, 0.8333, 0.1738], ["Ga", 0.5, 0.3333, 0.1738], ["Ga", 0.6667, 0.6667, 0.1738], ["Ga", 0.8333, 1.0, 0.1738], ["Ga", 0.6667, 0.1667, 0.1738], ["Ga", 0.8333, 0.5, 0.1738], ["Ga", 0.0, 0.8333, 0.1738], ["Ga", 1.0, 0.3333, 0.1738], ["N", 0.0, 0.5, 0.1881], ["N", 0.1667, 0.8333, 0.1881], ["N", 0.0, 0.0, 0.1881], ["N", 0.1667, 0.3333, 0.1881], ["N", 0.3333, 0.6667, 0.1881], ["N", 0.3333, 0.1667, 0.1881], ["N", 0.5, 0.5, 0.1881], ["N", 0.6667, 0.8333, 0.1881], ["N", 0.5, 0.0, 0.1881], ["N", 0.6667, 0.3333, 0.1881], ["N", 0.8333, 0.6667, 0.1881], ["N", 0.8333, 0.1667, 0.1881], ["Ga", 0.0, 0.5, 0.2317], ["Ga", 0.1667, 0.8333, 0.2317], ["Ga", 0.0, 0.0, 0.2317], ["Ga", 0.1667, 0.3333, 0.2317], ["Ga", 0.3333, 0.6667, 0.2317], ["Ga", 0.3333, 0.1667, 0.2317], ["Ga", 0.5, 0.5, 0.2317], ["Ga", 0.6667, 0.8333, 0.2317], ["Ga", 0.5, 0.0, 0.2317], ["Ga", 0.6667, 0.3333, 0.2317], ["Ga", 0.8333, 0.6667, 0.2317], ["Ga", 0.8333, 0.1667, 0.2317], ["N", 0.1667, 0.6667, 0.246], ["N", 0.3333, 1.0, 0.246], ["N", 0.1667, 0.1667, 0.246], ["N", 0.3333, 0.5, 0.246], ["N", 0.5, 0.8333, 0.246], ["N", 0.5, 0.3333, 0.246], ["N", 0.6667, 0.6667, 0.246], ["N", 0.8333, 1.0, 0.246], ["N", 0.6667, 0.1667, 0.246], ["N", 0.8333, 0.5, 0.246], ["N", 0.0, 0.8333, 0.246], ["N", 1.0, 0.3333, 0.246], ["H", 0.3333, 1.0, 0.2687], ["H", 0.1667, 0.1667, 0.2687], ["H", 0.3333, 0.5, 0.2687], ["H", 0.5, 0.8333, 0.2687], ["H", 0.6667, 0.6667, 0.2687], ["H", 0.6667, 0.1667, 0.2687], ["H", 0.8333, 0.5, 0.2687], ["H", 0.0, 0.8333, 0.2687], ["H", 1.0, 0.3333, 0.2687], ["O", 0.1802, 0.7864, 0.7905], ["O", 0.0069, 0.5191, 0.6687], ["Zr", 0.9968, 0.5114, 0.8761], ["O", 0.7332, 0.0138, 0.9039], ["N", 0.7893, 0.2753, 0.7297], ["Zr", 0.9026, 0.1651, 0.8795], ["Zr", 0.3422, 0.9793, 0.8043], ["O", 0.385, 0.9767, 0.8931], ["O", 0.3254, 0.6485, 0.7691], ["O", 0.686, 0.9844, 0.7871], ["Zr", 0.8976, 0.9698, 0.8206], ["N", 0.4142, 0.8455, 0.8309], ["O", 0.4724, 0.1571, 0.7106], ["O", 0.5661, 0.1119, 0.8119], ["Zr", 0.2914, 0.9679, 0.6983], ["Zr", 0.3401, 0.0013, 0.9377], ["Al", 0.6038, 0.9756, 0.8231], ["Zr", 0.0297, 0.3474, 0.7329], ["O", 0.2364, 0.5679, 0.8592], ["O", 0.1616, 0.8378, 0.666], ["O", 0.1999, 0.3412, 0.6667], ["O", 0.0067, 0.9842, 0.955], ["O", 0.3314, 0.8082, 0.713], ["O", 0.8341, 0.5142, 0.9051], ["O", 0.0756, 0.1667, 0.819], ["O", 0.6111, 0.2852, 0.8612], ["Al", 0.3979, 0.5527, 0.7503], ["N", 0.8121, 0.1556, 0.6674], ["Zr", 0.1578, 0.1743, 0.9354], ["O", 0.3536, 0.3834, 0.7669], ["O", 0.6025, 0.4256, 0.7188], ["N", 0.8324, 0.8522, 0.7186], ["Zr", 0.6958, 0.6361, 0.6993], ["O", 0.5864, 0.2812, 0.7664], ["Zr", 0.6027, 0.5963, 0.8098], ["N", 0.8364, 0.6693, 0.6675], ["Zr", 0.7052, 0.8575, 0.7543], ["O", 0.6766, 0.381, 0.9598], ["O", 0.6741, 0.8349, 0.6672], ["Zr", 0.3316, 0.7799, 0.8782], ["O", 0.2365, 0.4782, 0.7222], ["Zr", 0.974, 0.6631, 0.8175], ["O", 0.4011, 0.5444, 0.8211], ["Zr", 0.6799, 0.3439, 0.8186], ["Al", 0.3431, 0.4877, 0.6884], ["Al", 0.9088, 0.8174, 0.934], ["N", 0.2851, 0.0702, 0.8386], ["O", 0.2115, 0.0898, 0.7184], ["N", 0.3241, 0.6557, 0.958], ["O", 0.8431, 0.6161, 0.7236], ["Zr", 0.479, 0.6524, 0.9371], ["O", 0.7519, 0.7646, 0.9141], ["O", 0.9028, 0.9353, 0.7744], ["Zr", 0.6362, 0.1162, 0.7629], ["Zr", 0.6986, 0.8274, 0.879], ["O", 0.6301, 0.3044, 0.6657], ["O", 0.5185, 0.3795, 0.8134], ["O", 0.3264, 0.1653, 0.6659], ["O", 0.8612, 0.6743, 0.959], ["Al", 0.1663, 0.6546, 0.9459], ["O", 0.4946, 0.6385, 0.7133], ["N", 0.5134, 0.0152, 0.9537], ["O", 0.241, 0.091, 0.9038], ["O", 0.428, 0.9825, 0.7627], ["Zr", 0.6694, 0.1699, 0.6923], ["Zr", 0.7739, 0.4429, 0.7482], ["Al", 0.6864, 0.463, 0.8802], ["Zr", 0.0895, 0.9152, 0.8674], ["O", 0.0225, 0.8291, 0.9059], ["N", 0.8313, 0.1689, 0.9575], ["N", 0.1143, 0.8308, 0.7264], ["O", 0.0403, 0.3151, 0.7739], ["O", 0.1631, 0.6568, 0.9065], ["N", 0.3511, 0.1917, 0.9562], ["Zr", 0.2881, 0.643, 0.8145], ["Zr", 0.2004, 0.7211, 0.7489], ["O", 0.0217, 0.1581, 0.7162], ["O", 0.1199, 0.737, 0.8554], ["O", 0.5172, 0.509, 0.9606], ["N", 0.995, 0.5016, 0.9578], ["O", 0.0305, 0.0437, 0.6663], ["O", 0.0744, 0.1996, 0.9], ["Zr", 0.4054, 0.1848, 0.875], ["O", 0.3336, 0.313, 0.8585], ["N", 0.8407, 0.5103, 0.8471], ["O", 0.8085, 0.3058, 0.7911], ["O", 0.3509, 0.3336, 0.7065], ["Al", 0.68, 0.0164, 0.9425], ["N", 0.5857, 0.6602, 0.7686], ["Zr", 0.8515, 0.0133, 0.6881], ["O", 0.3621, 0.6398, 0.6659], ["Al", 0.5142, 0.3581, 0.9449], ["O", 0.6943, 0.7899, 0.8297], ["O", 0.1277, 0.3194, 0.9584], ["O", 0.0229, 0.5407, 0.7383], ["Al", 0.9748, 0.3299, 0.9444], ["O", 0.5385, 0.3562, 0.9064], ["O", 0.3555, 0.4628, 0.9139], ["Al", 0.9731, 0.3491, 0.8072], ["Zr", 0.4988, 0.8169, 0.692], ["O", 0.6083, 0.57, 0.8657], ["O", 0.9491, 0.3452, 0.9048], ["O", 0.9527, 0.3227, 0.847], ["Al", 0.4908, 0.318, 0.6851], ["O", 0.1873, 0.8221, 0.9586], ["N", 0.6498, 0.9758, 0.7217], ["O", 0.4866, 0.9789, 0.6683], ["O", 0.7523, 0.033, 0.8456], ["Al", 0.8402, 0.5124, 0.9445], ["Zr", 0.3933, 0.5129, 0.8726], ["Zr", 0.4016, 0.2539, 0.7457], ["O", 0.9263, 0.9757, 0.8681], ["Al", 0.1853, 0.1914, 0.6876], ["O", 0.2837, 0.1159, 0.7799], ["Zr", 0.024, 0.9501, 0.7388], ["Zr", 0.9942, 0.6657, 0.6907], ["N", 0.4854, 0.7333, 0.8911], ["Zr", 0.2808, 0.2449, 0.8147], ["O", 0.6436, 0.8461, 0.9583], ["O", 0.0744, 0.535, 0.8086], ["O", 0.511, 0.4863, 0.6672], ["O", 0.787, 0.5478, 0.7901], ["N", 0.9797, 0.8443, 0.8263]]}, "structure_after_r2scan": {"lattice_angstrom": [[9.567, 5.524, 0.0], [-9.567, 5.524, 0.0], [0.0, 0.0, 44.835]], "sites_fractional": [["Ga", 0.9997, 0.4986, 0.6279], ["Ga", 0.1662, 0.8319, 0.6247], ["Ga", 0.0059, 0.0026, 0.6251], ["Ga", 0.169, 0.3334, 0.6258], ["Ga", 0.3332, 0.6599, 0.6255], ["Ga", 0.3324, 0.1655, 0.6245], ["Ga", 0.5018, 0.4988, 0.6254], ["Ga", 0.6682, 0.8313, 0.6249], ["Ga", 0.499, 0.998, 0.6256], ["Ga", 0.6649, 0.3314, 0.6251], ["Ga", 0.833, 0.6652, 0.6262], ["Ga", 0.8333, 0.1673, 0.6262], ["N", 0.1681, 0.6649, 0.6122], ["N", 0.3337, 0.9987, 0.6114], ["N", 0.1683, 0.1679, 0.6105], ["N", 0.3353, 0.4972, 0.6107], ["N", 0.5, 0.8314, 0.612], ["N", 0.4993, 0.332, 0.6109], ["N", 0.6665, 0.6653, 0.6112], ["N", 0.8355, 0.9994, 0.6119], ["N", 0.6647, 0.164, 0.6112], ["N", 0.8333, 0.4973, 0.6118], ["N", 0.0005, 0.8336, 0.6113], ["N", 0.0017, 0.3339, 0.6124], ["Ga", 0.1666, 0.6659, 0.5683], ["Ga", 0.3336, 0.9999, 0.5678], ["Ga", 0.1668, 0.1672, 0.5675], ["Ga", 0.3337, 0.4994, 0.5677], ["Ga", 0.4999, 0.8331, 0.5681], ["Ga", 0.5, 0.3335, 0.5677], ["Ga", 0.6667, 0.6663, 0.5678], ["Ga", 0.8338, 0.0002, 0.5681], ["Ga", 0.6664, 0.1664, 0.5679], ["Ga", 0.8336, 0.4996, 0.5683], ["Ga", 0.9996, 0.8334, 0.5679], ["Ga", 0.0004, 0.3339, 0.5685], ["N", 0.0, 0.5, 0.5536], ["N", 0.1667, 0.8333, 0.5536], ["N", 0.0, 0.0, 0.5536], ["N", 0.1667, 0.3333, 0.5536], ["N", 0.3333, 0.6667, 0.5536], ["N", 0.3333, 0.1667, 0.5536], ["N", 0.5, 0.5, 0.5536], ["N", 0.6667, 0.8333, 0.5536], ["N", 0.5, 0.0, 0.5536], ["N", 0.6667, 0.3333, 0.5536], ["N", 0.8333, 0.6667, 0.5536], ["N", 0.8333, 0.1667, 0.5536], ["Ga", 0.0, 0.5, 0.5099], ["Ga", 0.1667, 0.8333, 0.5099], ["Ga", 0.0, 0.0, 0.5099], ["Ga", 0.1667, 0.3333, 0.5099], ["Ga", 0.3333, 0.6667, 0.5099], ["Ga", 0.3333, 0.1667, 0.5099], ["Ga", 0.5, 0.5, 0.5099], ["Ga", 0.6667, 0.8333, 0.5099], ["Ga", 0.5, 0.0, 0.5099], ["Ga", 0.6667, 0.3333, 0.5099], ["Ga", 0.8333, 0.6667, 0.5099], ["Ga", 0.8333, 0.1667, 0.5099], ["N", 0.1667, 0.6667, 0.4957], ["N", 0.3333, 1.0, 0.4957], ["N", 0.1667, 0.1667, 0.4957], ["N", 0.3333, 0.5, 0.4957], ["N", 0.5, 0.8333, 0.4957], ["N", 0.5, 0.3333, 0.4957], ["N", 0.6667, 0.6667, 0.4957], ["N", 0.8333, 1.0, 0.4957], ["N", 0.6667, 0.1667, 0.4957], ["N", 0.8333, 0.5, 0.4957], ["N", 0.0, 0.8333, 0.4957], ["N", 1.0, 0.3333, 0.4957], ["Ga", 0.1667, 0.6667, 0.452], ["Ga", 0.3333, 1.0, 0.452], ["Ga", 0.1667, 0.1667, 0.452], ["Ga", 0.3333, 0.5, 0.452], ["Ga", 0.5, 0.8333, 0.452], ["Ga", 0.5, 0.3333, 0.452], ["Ga", 0.6667, 0.6667, 0.452], ["Ga", 0.8333, 1.0, 0.452], ["Ga", 0.6667, 0.1667, 0.452], ["Ga", 0.8333, 0.5, 0.452], ["Ga", 0.0, 0.8333, 0.452], ["Ga", 1.0, 0.3333, 0.452], ["N", 0.0, 0.5, 0.4377], ["N", 0.1667, 0.8333, 0.4377], ["N", 0.0, 0.0, 0.4377], ["N", 0.1667, 0.3333, 0.4377], ["N", 0.3333, 0.6667, 0.4377], ["N", 0.3333, 0.1667, 0.4377], ["N", 0.5, 0.5, 0.4377], ["N", 0.6667, 0.8333, 0.4377], ["N", 0.5, 0.0, 0.4377], ["N", 0.6667, 0.3333, 0.4377], ["N", 0.8333, 0.6667, 0.4377], ["N", 0.8333, 0.1667, 0.4377], ["Ga", 0.0, 0.5, 0.3941], ["Ga", 0.1667, 0.8333, 0.3941], ["Ga", 0.0, 0.0, 0.3941], ["Ga", 0.1667, 0.3333, 0.3941], ["Ga", 0.3333, 0.6667, 0.3941], ["Ga", 0.3333, 0.1667, 0.3941], ["Ga", 0.5, 0.5, 0.3941], ["Ga", 0.6667, 0.8333, 0.3941], ["Ga", 0.5, 0.0, 0.3941], ["Ga", 0.6667, 0.3333, 0.3941], ["Ga", 0.8333, 0.6667, 0.3941], ["Ga", 0.8333, 0.1667, 0.3941], ["N", 0.1667, 0.6667, 0.3798], ["N", 0.3333, 1.0, 0.3798], ["N", 0.1667, 0.1667, 0.3798], ["N", 0.3333, 0.5, 0.3798], ["N", 0.5, 0.8333, 0.3798], ["N", 0.5, 0.3333, 0.3798], ["N", 0.6667, 0.6667, 0.3798], ["N", 0.8333, 1.0, 0.3798], ["N", 0.6667, 0.1667, 0.3798], ["N", 0.8333, 0.5, 0.3798], ["N", 0.0, 0.8333, 0.3798], ["N", 1.0, 0.3333, 0.3798], ["H", 0.3333, 1.0, 0.3571], ["H", 0.1667, 0.1667, 0.3571], ["H", 0.3333, 0.5, 0.3571], ["H", 0.5, 0.8333, 0.3571], ["H", 0.6667, 0.6667, 0.3571], ["H", 0.6667, 0.1667, 0.3571], ["H", 0.8333, 0.5, 0.3571], ["H", 0.0, 0.8333, 0.3571], ["H", 1.0, 0.3333, 0.3571], ["Ga", 0.9989, 0.4996, 0.0006], ["Ga", 0.1684, 0.8323, 0.0009], ["Ga", 0.9961, 0.9968, 0.9992], ["Ga", 0.1636, 0.336, 0.0002], ["Ga", 0.3346, 0.6689, 0.9995], ["Ga", 0.3358, 0.1711, 0.9993], ["Ga", 0.5016, 0.5024, 0.002], ["Ga", 0.6637, 0.8376, 0.9999], ["Ga", 0.5029, 0.0026, 0.9971], ["Ga", 0.6679, 0.3346, 0.001], ["Ga", 0.8343, 0.668, 0.0007], ["Ga", 0.833, 0.168, 0.9987], ["N", 0.1662, 0.6663, 0.0149], ["N", 0.3345, 0.0024, 0.0132], ["N", 0.1641, 0.1661, 0.0128], ["N", 0.3327, 0.4995, 0.0144], ["N", 0.4984, 0.8363, 0.0147], ["N", 0.5012, 0.3353, 0.015], ["N", 0.6692, 0.6719, 0.0139], ["N", 0.8336, 0.9996, 0.014], ["N", 0.6657, 0.168, 0.0143], ["N", 0.8334, 0.5022, 0.0149], ["N", 0.0019, 0.8346, 0.0139], ["N", 0.999, 0.3344, 0.0151], ["Ga", 0.1668, 0.6663, 0.058], ["Ga", 0.3347, 0.0006, 0.0572], ["Ga", 0.1662, 0.1666, 0.0572], ["Ga", 0.3327, 0.5, 0.0579], ["Ga", 0.4996, 0.8342, 0.0577], ["Ga", 0.5002, 0.3332, 0.0582], ["Ga", 0.6673, 0.6682, 0.0578], ["Ga", 0.8334, 0.0002, 0.0575], ["Ga", 0.6662, 0.1662, 0.0575], ["Ga", 0.8335, 0.5001, 0.0582], ["Ga", 0.0006, 0.8339, 0.0578], ["Ga", 0.9994, 0.3331, 0.058], ["N", 0.0, 0.5, 0.0722], ["N", 0.1667, 0.8333, 0.0722], ["N", 0.0, 0.0, 0.0722], ["N", 0.1667, 0.3333, 0.0722], ["N", 0.3333, 0.6667, 0.0722], ["N", 0.3333, 0.1667, 0.0722], ["N", 0.5, 0.5, 0.0722], ["N", 0.6667, 0.8333, 0.0722], ["N", 0.5, 0.0, 0.0722], ["N", 0.6667, 0.3333, 0.0722], ["N", 0.8333, 0.6667, 0.0722], ["N", 0.8333, 0.1667, 0.0722], ["Ga", 0.0, 0.5, 0.1159], ["Ga", 0.1667, 0.8333, 0.1159], ["Ga", 0.0, 0.0, 0.1159], ["Ga", 0.1667, 0.3333, 0.1159], ["Ga", 0.3333, 0.6667, 0.1159], ["Ga", 0.3333, 0.1667, 0.1159], ["Ga", 0.5, 0.5, 0.1159], ["Ga", 0.6667, 0.8333, 0.1159], ["Ga", 0.5, 0.0, 0.1159], ["Ga", 0.6667, 0.3333, 0.1159], ["Ga", 0.8333, 0.6667, 0.1159], ["Ga", 0.8333, 0.1667, 0.1159], ["N", 0.1667, 0.6667, 0.1301], ["N", 0.3333, 1.0, 0.1301], ["N", 0.1667, 0.1667, 0.1301], ["N", 0.3333, 0.5, 0.1301], ["N", 0.5, 0.8333, 0.1301], ["N", 0.5, 0.3333, 0.1301], ["N", 0.6667, 0.6667, 0.1301], ["N", 0.8333, 1.0, 0.1301], ["N", 0.6667, 0.1667, 0.1301], ["N", 0.8333, 0.5, 0.1301], ["N", 0.0, 0.8333, 0.1301], ["N", 1.0, 0.3333, 0.1301], ["Ga", 0.1667, 0.6667, 0.1738], ["Ga", 0.3333, 1.0, 0.1738], ["Ga", 0.1667, 0.1667, 0.1738], ["Ga", 0.3333, 0.5, 0.1738], ["Ga", 0.5, 0.8333, 0.1738], ["Ga", 0.5, 0.3333, 0.1738], ["Ga", 0.6667, 0.6667, 0.1738], ["Ga", 0.8333, 1.0, 0.1738], ["Ga", 0.6667, 0.1667, 0.1738], ["Ga", 0.8333, 0.5, 0.1738], ["Ga", 0.0, 0.8333, 0.1738], ["Ga", 1.0, 0.3333, 0.1738], ["N", 0.0, 0.5, 0.1881], ["N", 0.1667, 0.8333, 0.1881], ["N", 0.0, 0.0, 0.1881], ["N", 0.1667, 0.3333, 0.1881], ["N", 0.3333, 0.6667, 0.1881], ["N", 0.3333, 0.1667, 0.1881], ["N", 0.5, 0.5, 0.1881], ["N", 0.6667, 0.8333, 0.1881], ["N", 0.5, 0.0, 0.1881], ["N", 0.6667, 0.3333, 0.1881], ["N", 0.8333, 0.6667, 0.1881], ["N", 0.8333, 0.1667, 0.1881], ["Ga", 0.0, 0.5, 0.2317], ["Ga", 0.1667, 0.8333, 0.2317], ["Ga", 0.0, 0.0, 0.2317], ["Ga", 0.1667, 0.3333, 0.2317], ["Ga", 0.3333, 0.6667, 0.2317], ["Ga", 0.3333, 0.1667, 0.2317], ["Ga", 0.5, 0.5, 0.2317], ["Ga", 0.6667, 0.8333, 0.2317], ["Ga", 0.5, 0.0, 0.2317], ["Ga", 0.6667, 0.3333, 0.2317], ["Ga", 0.8333, 0.6667, 0.2317], ["Ga", 0.8333, 0.1667, 0.2317], ["N", 0.1667, 0.6667, 0.246], ["N", 0.3333, 1.0, 0.246], ["N", 0.1667, 0.1667, 0.246], ["N", 0.3333, 0.5, 0.246], ["N", 0.5, 0.8333, 0.246], ["N", 0.5, 0.3333, 0.246], ["N", 0.6667, 0.6667, 0.246], ["N", 0.8333, 1.0, 0.246], ["N", 0.6667, 0.1667, 0.246], ["N", 0.8333, 0.5, 0.246], ["N", 0.0, 0.8333, 0.246], ["N", 1.0, 0.3333, 0.246], ["H", 0.3333, 1.0, 0.2687], ["H", 0.1667, 0.1667, 0.2687], ["H", 0.3333, 0.5, 0.2687], ["H", 0.5, 0.8333, 0.2687], ["H", 0.6667, 0.6667, 0.2687], ["H", 0.6667, 0.1667, 0.2687], ["H", 0.8333, 0.5, 0.2687], ["H", 0.0, 0.8333, 0.2687], ["H", 1.0, 0.3333, 0.2687], ["O", 0.177, 0.7775, 0.7909], ["O", 0.005, 0.519, 0.6686], ["Zr", 0.9917, 0.5056, 0.8753], ["O", 0.7273, 0.009, 0.9037], ["N", 0.7853, 0.2755, 0.73], ["Zr", 0.8944, 0.158, 0.8792], ["Zr", 0.3329, 0.9762, 0.8041], ["O", 0.3826, 0.9751, 0.8932], ["O", 0.319, 0.6441, 0.7691], ["O", 0.6733, 0.9789, 0.7869], ["Zr", 0.8899, 0.9654, 0.82], ["N", 0.4059, 0.8417, 0.8308], ["O", 0.4696, 0.1579, 0.711], ["O", 0.5545, 0.107, 0.812], ["Zr", 0.2892, 0.9684, 0.6983], ["Zr", 0.3414, 0.0002, 0.9377], ["Al", 0.5946, 0.9728, 0.8229], ["Zr", 0.0255, 0.3477, 0.7326], ["O", 0.2291, 0.5655, 0.859], ["O", 0.1583, 0.8366, 0.6662], ["O", 0.1985, 0.3405, 0.6666], ["O", 0.9999, 0.9761, 0.9557], ["O", 0.3318, 0.8104, 0.7133], ["O", 0.8279, 0.5071, 0.9049], ["O", 0.0659, 0.1653, 0.8193], ["O", 0.6041, 0.2818, 0.861], ["Al", 0.3919, 0.5508, 0.7498], ["N", 0.8107, 0.1578, 0.6677], ["Zr", 0.1498, 0.1636, 0.9357], ["O", 0.3501, 0.3831, 0.7669], ["O", 0.5999, 0.4264, 0.7186], ["N", 0.8291, 0.8535, 0.7189], ["Zr", 0.6925, 0.6371, 0.6995], ["O", 0.581, 0.2807, 0.7667], ["Zr", 0.5921, 0.5908, 0.8088], ["N", 0.832, 0.6658, 0.6676], ["Zr", 0.699, 0.857, 0.7538], ["O", 0.6729, 0.3776, 0.9599], ["O", 0.6729, 0.8341, 0.6673], ["Zr", 0.3266, 0.779, 0.8776], ["O", 0.2343, 0.4778, 0.7218], ["Zr", 0.9656, 0.6593, 0.8171], ["O", 0.3932, 0.5422, 0.8209], ["Zr", 0.6713, 0.3397, 0.8182], ["Al", 0.341, 0.487, 0.6882], ["Al", 0.8994, 0.8109, 0.9337], ["N", 0.2774, 0.0689, 0.8384], ["O", 0.206, 0.0877, 0.7181], ["N", 0.3236, 0.6558, 0.9578], ["O", 0.8404, 0.6192, 0.724], ["Zr", 0.4779, 0.6515, 0.9363], ["O", 0.7399, 0.7575, 0.9147], ["O", 0.8971, 0.9382, 0.7741], ["Zr", 0.6283, 0.1145, 0.7628], ["Zr", 0.6924, 0.8182, 0.8781], ["O", 0.6262, 0.3034, 0.6658], ["O", 0.5098, 0.3761, 0.8137], ["O", 0.3237, 0.1641, 0.6661], ["O", 0.8576, 0.6694, 0.9588], ["Al", 0.1646, 0.6526, 0.9452], ["O", 0.4919, 0.639, 0.713], ["N", 0.5127, 0.0127, 0.9542], ["O", 0.2361, 0.0864, 0.9039], ["O", 0.4187, 0.9825, 0.7623], ["Zr", 0.6677, 0.1701, 0.6925], ["Zr", 0.767, 0.4428, 0.7477], ["Al", 0.6821, 0.4592, 0.8797], ["Zr", 0.0829, 0.9118, 0.8668], ["O", 0.0115, 0.825, 0.9053], ["N", 0.831, 0.1666, 0.9576], ["N", 0.1111, 0.8294, 0.7267], ["O", 0.0385, 0.3197, 0.7737], ["O", 0.1589, 0.6554, 0.9061], ["N", 0.3484, 0.1875, 0.9565], ["Zr", 0.2772, 0.6391, 0.8141], ["Zr", 0.1982, 0.7207, 0.7485], ["O", 0.0185, 0.1591, 0.716], ["O", 0.1126, 0.7352, 0.8552], ["O", 0.5137, 0.5064, 0.9604], ["N", 0.9936, 0.4984, 0.9575], ["O", 0.0269, 0.0436, 0.6664], ["O", 0.0614, 0.1876, 0.9014], ["Zr", 0.3993, 0.183, 0.8749], ["O", 0.3233, 0.3092, 0.8586], ["N", 0.8326, 0.5065, 0.8471], ["O", 0.7987, 0.2946, 0.7919], ["O", 0.3473, 0.3317, 0.7069], ["Al", 0.6794, 0.0145, 0.9423], ["N", 0.5795, 0.6592, 0.7677], ["Zr", 0.8484, 0.0139, 0.6884], ["O", 0.3586, 0.6394, 0.6659], ["Al", 0.5102, 0.355, 0.9447], ["O", 0.691, 0.782, 0.8291], ["O", 0.1271, 0.3145, 0.9586], ["O", 0.02, 0.5411, 0.7371], ["Al", 0.9751, 0.3261, 0.9437], ["O", 0.5322, 0.352, 0.9063], ["O", 0.3522, 0.4642, 0.9135], ["Al", 0.9651, 0.3427, 0.8074], ["Zr", 0.4946, 0.8164, 0.6915], ["O", 0.6026, 0.5678, 0.8663], ["O", 0.948, 0.3421, 0.9044], ["O", 0.944, 0.3165, 0.8472], ["Al", 0.488, 0.3173, 0.6855], ["O", 0.1876, 0.8213, 0.9587], ["N", 0.6478, 0.9784, 0.7211], ["O", 0.4828, 0.9785, 0.6681], ["O", 0.7428, 0.0244, 0.8452], ["Al", 0.8369, 0.5072, 0.9441], ["Zr", 0.386, 0.5103, 0.8721], ["Zr", 0.3942, 0.2508, 0.746], ["O", 0.9176, 0.9695, 0.8677], ["Al", 0.1813, 0.1905, 0.6877], ["O", 0.2713, 0.1125, 0.7794], ["Zr", 0.0213, 0.949, 0.7392], ["Zr", 0.9909, 0.6642, 0.6909], ["N", 0.48, 0.7311, 0.8906], ["Zr", 0.2709, 0.2419, 0.8147], ["O", 0.6417, 0.8449, 0.9588], ["O", 0.0625, 0.528, 0.8101], ["O", 0.506, 0.4851, 0.6674], ["O", 0.78, 0.5434, 0.7899], ["N", 0.9764, 0.8429, 0.8257]]}, "definitions": "The barrier for holes is the channel's valence edge less the insulator's, and that for electrons is the insulator's conduction edge less the channel's. By our own rule, the glass's valence edge passes over one filled level for every 20 anions, which in oxides usually puts it 0.2 to 0.7 eV under the highest, and with nitrogen can put it further. Its conduction edge passes over up to as many empty levels that are spread over fewer than ten atoms.", "run_times": ["r²SCAN and HSE06 on the channel's crystal (4 atoms): 11 s on 16 vCPUs (Intel Xeon).", "melt, quench and vibrations of the glass with PET-MAD, 6 runs (107 atoms): 2,417 to 2,640 s each on 4 vCPUs (AMD EPYC).", "r²SCAN relaxation of the glass in the DFT code, 6 runs (107 atoms): 113 to 660 s each on 16 vCPUs (AMD EPYC, Intel Xeon).", "levels of the glass in the DFT code, once with HSE06 and twice with dielectric-dependent PBE0, 6 runs (107 atoms): 195 to 396 s each on 16 vCPUs (AMD EPYC).", "melt and quench of the insulator on the channel with PET-MAD, 10 runs (291 atoms): 698 to 1,657 s each on 16 vCPUs (AMD EPYC, Intel Xeon).", "r²SCAN relaxation of the stack in the DFT code, 10 runs (381 atoms): 311 to 2,048 s each on 16 vCPUs (AMD EPYC, Intel Xeon)."]}